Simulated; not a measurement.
{"formula": "VAu8", "space_group": "I4/mmm", "property": "magnetic moments under pressure", "method": {"name": "r²SCAN, from cells of slightly less and more volume with the shape and atoms relaxed, at 0 K", "program": "dft", "known_error": "In our tests of r²SCAN on three strongly magnetic metals, the net moment's fall with pressure was within 12% of the measured one in two of them, but three times too small in YFe₂, and in 29 crystals whose d ln m/d ln V was 1 or more, another meta-GGA found no magnetic order in half, and typically differed by a factor of two in the rest."}, "notes": ["The values leave out spin–orbit coupling.", "The remaining notes are on the crystal's structure and ground state.", "r²SCAN can give a metal moments that are too large, or that the real one lacks, and can choose the wrong order."], "caution": "The crystal's structure or ground state is in some doubt; see the notes after the results.", "structure": {"cell": {"a": 8.854, "c": 3.989}, "sites": [["V", "2a", 0, 0, 0], ["Au", "8h", 0.3377, 0.3377, 0], ["Au", "8i", 0.33, 0, 0]], "relaxed_in": "r²SCAN", "starting_structure": "a calculated one, made by putting other elements into a structure from the Materials Project or the Crystallography Open Database and relaxing it with the learned potential PET-OMat"}, "values": {"log_moment_slope_with_log_volume": 0.18, "hydrostatic_bulk_modulus_GPa": 145}, "ground_state": {"method": "r²SCAN", "program": "dft", "energy_above_hull_meV_per_atom": 40, "magnetic_order": "antiferromagnetic", "kind_of_order_is_decided_in_this_method": false}, "notes_on_the_results": {"notes": ["With 2% less and more volume (steps of 0.02 in ln V), and the shape and atoms relaxed, in the same magnetic order, the pressure changes by +3.07 and −2.73 GPa, which is a bulk modulus of 145 GPa. Each 1% of volume changes a by 0.37% and c by 0.25%.", "The integral of the spin density's size, which is 0.35 μB per atom, changes by −0.38% when squeezed and by +0.35% when stretched, so d ln m/d ln V is 0.18.", "The remaining notes are on the crystal's structure and ground state.", "The magnetic order is undecided, since the lowest states are too close to rank with confidence."]}, "run_times": {"this_property": ["r²SCAN relaxation in a fixed cell, 9 runs (18 atoms, 320 k-points, spin-polarised): from 75 s (2 steps) to 3.5 min (3 steps) on 16 vCPUs (Intel Xeon), summing to 20 min."]}}